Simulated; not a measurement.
{"material": "TiZn₃ on ZnO(0001)", "family": "contacts to zinc oxide and gallium oxide", "design": {"semiconductor": "ZnO", "face": "(0001)", "contact": "TiZn3"}, "name": "TiZn₃ on ZnO(0001)", "semiconductor": "ZnO", "semiconductor_face": "(0001)", "contact": "TiZn3", "contact_structure": "relaxed from COD 1527931", "contact_space_group": "Pm-3m", "spin": "none, so any magnetic order is left out", "terminating_element": null, "segregated_element": null, "method": "Periodic cells of alternating semiconductor and contact, each with two interfaces and its own orientation of the contact, which takes the strain. The learned potential PET-MAD chose each cell's endings and arrangement. Our DFT code then relaxed all but the semiconductor's middle in r²SCAN (PAW, 480 eV). A barrier joins r²SCAN's Fermi level to the bulk's HSE06 band edges through the electrostatic potential in that middle, with spin–orbit coupling in the valence edge. It is the named face's, and the interface energy is the mean of that face's and the opposite one's. The interface energy is against the bulk semiconductor and the strained contact, whose strain energy is the learned potential's, at the chemical potentials given, which are in the middle of any range that is left free, and against the pure element for any added atoms. That with no reservoir has each cell at the potentials that favour it least, of those that the two crystals allow. A relaxation has settled once its forces are under 0.12 eV/Å and the next step promises under 0.03 eV, or once they are under 0.35 eV/Å and two steps have gained under 0.03 eV.", "check_against_measurements": {"summary": "This method failed its comparison with measurements on such contacts. Against published electron barriers of 28 contacts on ZnO and β-Ga₂O₃, it was 0.57 eV off (root mean square), and 0.28 eV too low on average. The difference between two contacts was 0.75 eV off, which is worse than the 0.25 eV of predicting none, as it makes barriers vary with the metal far more than measured ones do. Compounds and interface energies are unchecked. That comparison came before the search was made to favour stoichiometric faces, and a rerun of most of its cases was still worse than predicting none. The calculated gaps of ZnO and β-Ga₂O₃ are only 2.50 and 4.19 eV, against a measured 3.35 (as quoted in Allen's thesis, University of Canterbury, 2008) and 4.88 (as quoted by Mock et al., Physical Review B 96, 245205, 2017), so hole barriers are probably too low. So these values are this method's, and aren't known to be a real contact's.", "properties": {}}, "notes": ["on this polar face the barrier is rough, as the potential's slope in the semiconductor's middle is followed in a straight line to the face", "every interface is clean and at 0 K; the search lets the outer 3 to 4 Å of each crystal mix, which for a reactive metal can take up most or all of the contact, as that may be only 11 Å thick", "the search is short and can miss the lowest arrangement, and the barriers have no image lowering or band bending", "the k-mesh is shifted to leave out the zone's centre, so states at a band's very edge aren't sampled; a negative barrier means that the Fermi level lies in the band, and its size is rough", "VASP supplied the band edges' small steps from the k-mesh to the true extrema, and the spin–orbit shift", "in choosing the cells, any more or less O than a stoichiometric face has was priced at whichever end of the semiconductor's range of chemical potentials favours it least", "the search could add or remove outer atoms, so the element that meets the contact needn't be the one that usually ends this face"], "caution": "Some of these results are doubtful; see the notes after them.", "electron_barrier_eV": -1.08, "hole_barrier_eV": 3.58, "hse06_band_gap_eV": 2.5, "interface_energy_J_per_m2": -1.33, "interface_energy_with_no_reservoir_J_per_m2": -0.77, "values_are": "means over the cells", "cells_without_a_result": 0, "barrier_standard_error_eV": 0.27, "barrier_standard_error_is": "from the 0.27 eV by which such a contact's cells usually scatter", "chemical_potentials_against_the_elements_eV": {"Zn": -0.15, "O": -3.12, "Ti": -0.45}, "cells": [{"contact_face": "(111)", "contact_strains_percent": [2.3, 2.3], "area_angstrom2": 27.3, "formula": "O29Ti7Zn37", "electron_barrier_eV": -1.08, "hole_barrier_eV": 3.58, "interface_energy_J_per_m2": -1.33, "rough_electron_barrier_at_the_opposite_face_eV": -0.01, "depth_of_the_deepest_atom_whose_bonding_differs_from_the_bulks_angstrom": 5.1, "k_mesh": [6, 6, 1], "largest_force_eV_per_angstrom": 0.093, "relaxation_settled": true, "thickest_mixed_layer_angstrom": 2.1, "contact_atoms": 20, "contact_atoms_over_3.6_angstrom_from_the_semiconductors": 8, "structure_from_the_learned_potential": {"lattice_angstrom": [[0.0, 5.61, 0.0], [-4.858, -2.805, 0.0], [-2.482, -2.464, 34.207]], "species": ["Zn", "Zn", "Zn", "Ti", "Zn", "O", "O", "O", "Ti", "O", "Zn", "Zn", "O", "O", "O", "Zn", "Zn", "Zn", "O", "O", "O", "Zn", "Zn", "Zn", "O", "O", "O", "Zn", "Zn", "Zn", "O", "O", "O", "Zn", "Zn", "Zn", "O", "O", "O", "Zn", "Zn", "Zn", "O", "O", "O", "Zn", "Zn", "Zn", "Zn", "Zn", "O", "Zn", "O", "O", "Ti", "O", "O", "Ti", "O", "Ti", "O", "Zn", "Zn", "Zn", "Zn", "Zn", "Zn", "Ti", "Zn", "Zn", "Zn", "Ti", "Zn"], "cartesian_positions_angstrom": [[-3.766, 1.605, -14.449], [-1.668, 3.009, -14.48], [-1.538, 0.011, -14.328], [-4.04, -1.22, -14.114], [-0.356, 3.969, -12.598], [-4.614, -0.944, -12.428], [-0.035, 3.735, -10.639], [-1.554, 0.907, -10.549], [-4.826, -1.007, -10.448], [-3.263, 3.683, -10.406], [-3.211, 1.792, -10.027], [-1.652, 4.661, -9.975], [-0.007, 1.901, -8.392], [-3.242, 1.844, -8.083], [-1.609, 4.677, -8.047], [-4.841, -2.752, -7.512], [-1.595, 2.774, -7.499], [-3.28, -0.033, -7.481], [-3.252, -0.006, -5.54], [0.003, 0.02, -5.563], [-1.61, 2.799, -5.554], [-0.005, 1.87, -4.874], [-1.614, 4.676, -4.903], [-3.242, 1.873, -4.899], [0.0, 1.87, -2.929], [-1.619, 4.675, -2.929], [-3.239, 1.87, -2.929], [-3.239, 0.0, -2.296], [0.0, 0.0, -2.296], [-1.619, 2.805, -2.296], [-3.239, 0.0, -0.316], [0.0, 0.0, -0.316], [-1.619, 2.805, -0.316], [0.0, 1.87, 0.316], [-1.619, 4.675, 0.316], [-3.239, 1.87, 0.316], [0.0, 1.87, 2.296], [-1.619, 4.675, 2.296], [-3.239, 1.87, 2.296], [-3.239, 0.0, 2.929], [0.0, 0.0, 2.929], [-1.619, 2.805, 2.929], [-3.288, 0.008, 4.948], [0.028, 0.033, 4.938], [-1.614, 2.766, 4.955], [-0.011, 1.868, 5.695], [-1.619, 4.681, 5.393], [-3.247, 1.866, 5.501], [-0.066, 0.31, 7.81], [-1.384, 2.777, 7.804], [-1.594, 4.714, 7.388], [-3.447, -0.258, 7.764], [-3.259, 1.817, 7.888], [-3.299, -0.246, 9.771], [-3.259, 1.747, 10.06], [-1.705, 3.038, 9.825], [-4.764, 3.099, 9.856], [-0.173, 2.042, 10.803], [-1.884, 1.08, 11.294], [-1.535, 4.811, 10.796], [0.197, 3.952, 11.3], [-4.708, -0.993, 13.499], [-4.697, 1.838, 13.293], [-2.26, 0.41, 13.308], [-2.372, 3.391, 13.191], [-5.599, -2.384, 15.524], [-5.592, 0.481, 15.472], [-3.114, 1.861, 15.421], [-3.051, -0.961, 15.547], [-2.325, 3.243, 17.699], [-2.334, 0.476, 17.73], [-4.71, -0.976, 17.653], [-4.79, 1.862, 17.594]]}, "structure_relaxed_in_r2scan": {"lattice_angstrom": [[0.0, 5.61, 0.0], [-4.858, -2.805, 0.0], [-2.489, -2.551, 34.234]], "species": ["Zn", "Zn", "Zn", "Ti", "Zn", "O", "O", "O", "Ti", "O", "Zn", "Zn", "O", "O", "O", "Zn", "Zn", "Zn", "O", "O", "O", "Zn", "Zn", "Zn", "O", "O", "O", "Zn", "Zn", "Zn", "O", "O", "O", "Zn", "Zn", "Zn", "O", "O", "O", "Zn", "Zn", "Zn", "O", "O", "O", "Zn", "Zn", "Zn", "Zn", "Zn", "O", "Zn", "O", "O", "Ti", "O", "O", "Ti", "O", "Ti", "O", "Zn", "Zn", "Zn", "Zn", "Zn", "Zn", "Ti", "Zn", "Zn", "Zn", "Ti", "Zn"], "cartesian_positions_angstrom": [[-3.755, 1.645, -14.487], [-1.685, 3.09, -14.506], [-1.514, 0.034, -14.383], [-4.064, -1.148, -14.164], [-0.281, 3.954, -12.627], [-4.68, -0.977, -12.444], [-0.035, 3.719, -10.642], [-1.567, 0.88, -10.53], [-4.837, -1.028, -10.535], [-3.262, 3.676, -10.414], [-3.213, 1.79, -10.033], [-1.651, 4.638, -9.956], [-0.005, 1.89, -8.382], [-3.245, 1.842, -8.078], [-1.61, 4.667, -8.024], [-4.842, -2.741, -7.522], [-1.583, 2.757, -7.508], [-3.293, -0.042, -7.494], [-3.252, -0.011, -5.536], [0.004, 0.016, -5.556], [-1.61, 2.792, -5.546], [-0.003, 1.866, -4.879], [-1.614, 4.672, -4.916], [-3.242, 1.868, -4.909], [0.0, 1.87, -2.929], [-1.619, 4.675, -2.929], [-3.239, 1.87, -2.929], [-3.239, 0.0, -2.296], [0.0, 0.0, -2.296], [-1.619, 2.805, -2.296], [-3.239, 0.0, -0.316], [0.0, 0.0, -0.316], [-1.619, 2.805, -0.316], [0.0, 1.87, 0.316], [-1.619, 4.675, 0.316], [-3.239, 1.87, 0.316], [0.0, 1.87, 2.296], [-1.619, 4.675, 2.296], [-3.239, 1.87, 2.296], [-3.239, 0.0, 2.929], [0.0, 0.0, 2.929], [-1.619, 2.805, 2.929], [-3.268, 0.032, 4.938], [0.029, 0.032, 4.928], [-1.605, 2.771, 4.952], [0.013, 1.874, 5.673], [-1.615, 4.684, 5.415], [-3.243, 1.886, 5.566], [-0.064, 0.33, 7.806], [-1.436, 2.824, 7.852], [-1.596, 4.751, 7.408], [-3.473, -0.289, 7.793], [-3.265, 1.785, 7.864], [-3.338, -0.286, 9.795], [-3.299, 1.721, 10.019], [-1.815, 3.08, 9.864], [-4.823, 3.081, 9.827], [-0.24, 2.089, 10.725], [-1.922, 1.084, 11.26], [-1.538, 4.862, 10.739], [0.159, 3.96, 11.269], [-4.599, -1.038, 13.405], [-4.64, 1.825, 13.284], [-2.224, 0.452, 13.32], [-2.268, 3.377, 13.295], [-5.561, -2.373, 15.468], [-5.541, 0.434, 15.442], [-3.104, 1.865, 15.426], [-3.031, -0.955, 15.538], [-2.288, 3.219, 17.693], [-2.323, 0.472, 17.706], [-4.672, -1.014, 17.671], [-4.809, 1.833, 17.579]]}}], "notes_on_the_results": {"notes": ["in cell 1 one or more of the contact's atoms have at least four O neighbours, as in their oxide, which the mixed layer's thickness can miss; the barrier is that of this reacted interface", "at electron barriers under 0.37 eV the Fermi level is inside r²SCAN's own conduction band, whose electrons may hold the barrier up", "in its cell the two crystals have mixed, so the interface isn't abrupt: the barrier there is that of the mixed layer found, and not of the contact's own crystal and face, and the interface energy includes the heat of that reaction, as far as this thin cell and short search let it go", "the search could add or remove atoms at the chemical potentials given, as if from a reservoir, and the interface energy includes what that gained; had the two crystals been their only source, with pure elements left over, the same cells would give −0.77 J/m², or less if those elements reacted in turn"]}, "run_times": ["structure search with the learned potential PET-MAD, 2 runs (73 to 136 atoms): 393 to 750 s each on 16 vCPUs (AMD EPYC).", "r²SCAN relaxation in our DFT code (73 atoms): 123 s on 16 vCPUs (AMD EPYC).", "r²SCAN single point in our DFT code (73 atoms): 123 s on 16 vCPUs (AMD EPYC)."]}